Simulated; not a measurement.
{"subject": "SnO₂ with Br on 2.08% of the O sites (1.1×10²¹ cm⁻³)", "series": ["Dopants on 2.08% of the O sites of SnO₂ (1.1×10²¹ cm⁻³)", "Br on O in SnO₂"], "host": {"name": "SnO₂", "space_group": "P4_2/mnm", "conventional_vectors_ang": {"a": [4.759, 0.0, 0.0], "b": [0.0, 4.759, 0.0], "c": [0.0, 0.0, 3.201]}, "about": "Its lattice was relaxed beforehand in our DFT code, with r²SCAN.", "conduction_edge_at": "Γ", "valence_edge_at": "Γ"}, "cell": {"about": "One neutral dopant in a periodic cell with the undoped lattice, so the dopants form an ordered array, all of them substitutional, with no pairs, clusters or compensating defects. It doesn't show whether so much can be dissolved, or how much of it would be active in a real sample. In particular, one neutral dopant can't form a negative DX centre by taking another's electron.", "formula": "Sn24O47Br", "nearest_dopants_apart_ang": 9.5, "vectors_ang": [[0.0, 9.519, 0.0], [-9.519, 0.0, 0.0], [4.759, 4.759, 9.603]]}, "structure": {"method": "r²SCAN in VASP 6.6.1 (our patched build), on a k-mesh of 3×3×3, through Γ, with our own optimiser. PBEsol first relaxed 6 starts with no symmetry in a cell of 72 atoms: the dopant on its site, with its neighbours moved out or in, with a bond broken in either of two ways, and shaken. r²SCAN then relaxed the lowest few there, each with the symmetry that it nearly had, and the best once more with no symmetry and a bond stretched. A form with less symmetry is taken only if it's lower by about 0.03 eV. In r²SCAN, a dopant whose valence differs from the replaced atom's began with a moment, and unless one is given lost it, or was lower without it. A hybrid's own relaxation, which wasn't run, might trap a carrier that this leaves free.", "site": "O site, beside 3 Sn", "point_group": "m", "keeps_the_site's_symmetry": false, "dopant's_move_ang": 0.46, "bonds_ang": ["Sn 2.412", "Sn 2.484", "Sn 2.484"], "the_replaced_atom's_bonds_ang": ["Sn 2.058", "Sn 2.067", "Sn 2.067"], "atoms_near_the_dopant_ang": ["Br 0.000 0.000 0.000", "Sn -2.049 -1.272 0.000", "Sn 0.866 1.525 1.760", "Sn 0.866 1.525 -1.760", "O -0.918 -2.112 1.584", "O -0.918 -2.113 -1.584", "O 2.277 -0.005 1.634", "O 2.277 -0.005 -1.634", "O 1.600 2.313 0.000", "O 1.607 -2.500 0.000", "O -2.657 -0.152 1.597", "O -2.657 -0.152 -1.597", "O -0.170 0.411 -3.183", "O -0.170 0.411 3.183", "Sn 3.096 -1.057 0.000", "O -0.742 2.773 1.606", "O -0.742 2.773 -1.606", "Sn -1.677 -1.054 -3.183", "Sn -1.677 -1.054 3.183", "Sn 0.667 -3.446 1.602", "Sn 0.667 -3.446 -1.602", "O -3.149 2.247 0.000", "Sn -1.694 3.695 0.000"], "other_forms": [{"energy_over_it_eV": 0.05, "site": "O site, beside 3 Sn", "point_group": "mm2", "keeps_the_site's_symmetry": true, "dopant's_move_ang": 0.09, "bonds_ang": ["Sn 2.392", "Sn 2.461", "Sn 2.461"]}], "notes": ["Another site or form lies close, and the other methods might prefer it."]}, "lattice_strain": {"method": "r²SCAN in VASP 6.6.1 (our patched build): the doped cell's stress, less the undoped cell's and corrected for the plane waves' cutoff and the forces left on its atoms, over the host's stiffness. This is the strain that would free the cell, to first order, averaged over the dopant's orientations. It includes the free carriers' own effect. The bands below are at the undoped lattice, and the gap's further change is the undoped host's under this strain, in r²SCAN.", "known_error": "Against measured lattices, for 17 dopants in Si, Ge, diamond, GaAs, GaSb and two oxides, the median error in the strain over the dopants' density was 0.25 Å³, or 9%, with every sign right, which passed our check. In those oxides, Nb's in SrTiO₃ was 1% too large, and Sn's in In₂O₃ 37% too small. It has no layered host.", "mean_linear_strain_percent": 0.877, "by_axis_percent": {"across c": 0.983, "along c": 0.663}, "linear_strain_over_the_dopants'_density_ang3": 7.63, "gap's_further_change_eV": -0.296}, "bands": {"method": "Each method is a self-consistent run in VASP 6.6.1 (our patched build) on the structure above, with a Gaussian smearing of 0.08 eV and no spin–orbit coupling. Our own script unfolds its orbitals by projecting them on the host's Bloch states. A doped cell's band edge is where most of the weight of the host's edge state has gone, so the dopant's own states may lie in the gap beyond it. Where the dopant splits degenerate states, an edge or valley is the mean of those that fold onto one k-point of the cell. Changes are from the same cell with no dopant, and an edge's own shift is against the mean potential at the cores of the host's atoms beyond the dopant's neighbours. A share on an atom is that of the weight within all the atoms' spheres. Carriers count as free where over half of their orbital (or 35%, if that gives a whole number of them) lies on the host's few states nearest the edge, or nearly all on its nearest dozen, and the edge itself holds some. Two filled orbitals that share one such state evenly count as one. The plane waves reach 430 eV, with the PAW files Br_GW, O_GW and Sn_d. The undoped host's Fermi surface for that many carriers comes from fine k-meshes of its primitive cell, in the same method, at 0 K, and gives the rigid bands' values. The unfolded band's shift and slope at one pair of k-points then give the values with the dopant, and those with the same carriers in a uniform background in its place. Those points lie away from the array's Bragg planes, on HSE06's surface for the nearest of 0.5, 1, 2 or 3 carriers in the cell. An ordered array also slows an orbital just by mixing in the host's states that it folds nearby, as a random alloy wouldn't. So the slope is divided by that which the same mixture of up to 14 of the nearest would have in the rigid bands. The Fermi level and the edges keep the array's repulsion between those states, except among nearly level ones, whose mean is taken. The optical mass is ne²/ε₀ωp², with ωp unscreened, so a measured plasma edge lies lower by about √ε∞. It has no enhancement by phonons. None of these functionals has the carriers' dynamical screening, which narrows a real doped crystal's gap, and only the hybrid has part of their exchange. The absorption edge is the lowest vertical transition that the carriers don't block, whether or not it's allowed, with no excitons or band tails. The band that holds no carriers is taken to shift as its edge does. The array folds host states near the conduction edge onto each other, and the dopant's self-consistent potential mixes them. The scattering potential is the root-mean-square matrix element between those that first become nearly level, about 1.50 eV from the edge and 0.65 Å⁻¹ apart, times the cell's volume. Where a second band is nearly level at the same wavevector, the mean includes the element with it too, which may be zero by symmetry. In the Born approximation the rate of scattering between them goes as its square. It isn't a mobility, and says nothing of scattering between other states. It's left out where the dopant mixes them strongly with further levels.", "known_error": "The masses missed our check against measured plasma energies: for 10 pairs of host and dopant, HSE06's median error was 32%, and the meta-GGAs' 19 to 34%. In HSE06, Mo in In₂O₃ got no mass, and counts as a miss. P in Ge was within 1%, Sn in In₂O₃ about 10% too light, C in GaAs 45% too heavy, and Nb in SrTiO₃ 65% too light. Two labs' masses for Al in ZnO themselves differ by a factor of 1.8. The rise of the absorption edge, or of the Fermi level over the valence edge, missed our check: for 10 donors in oxides and GaN, HSE06's was always above the measured one, by a median of 0.24 eV, or 82%, and the meta-GGAs' by 0.23 to 0.29 eV. It had the right order in 39 of the 41 pairs of one lab's samples that differ by over 0.05 eV. The gap's narrowing by carriers missed our check: for Si in β-Ga₂O₃ and Zn in GaAs, HSE06 gave only about 12% of that inferred from measurements, and the meta-GGAs about 5%. In our tests on F in ZnO and Al in Si, a cutoff of 620 eV with finer grids moved the meta-GGAs' change of gap, Fermi level and mass by at most 1%. For Al in 54 atoms of Si, a finer k-mesh moved HSE06's by 3%, 1% and under 1%. The array's shape matters. For 147 dopants in two shapes of cell, scaled to one concentration, r²SCAN's change of gap differed by a median of 0.012 eV (28% of it), and for one in ten by over 0.04 eV, or more than its own size. Between two shapes of cell, for 120 donors and acceptors in r²SCAN, the dopant's effect on the Fermi level differed by a median of 0.006 eV (2% of its depth), and for one in ten by over 0.04 eV (9%). Its effect on the mass differed by under 4% of the mass for nine in ten.", "HSE06, a screened hybrid": {"k_mesh": "2×2×2, shifted off Γ", "spin": "It was run without spin.", "outcome": "Each dopant gives 1 free electron to the host's conduction band, or 1.1×10²¹ cm⁻³.", "undoped_gap_eV": 2.828, "gap_change_eV": -0.105, "conduction_edge": {"shift_eV": -0.117, "weight_kept_percent": 98, "on_the_dopant_percent": 1.2}, "valence_edge": {"shift_eV": -0.011, "weight_kept_percent": 85, "on_the_dopant_percent": 4.4}, "free_electrons": {"with_the_dopant": {"fermi_level_above_the_conduction_edge_eV": 1.352, "fermi_level_above_the_valence_edge_eV": 4.075, "absorption_edge's_rise_eV": 1.437, "optical_mass_in_electron_masses": 0.378, "unscreened_plasma_energy_eV": 2.05}, "undoped_in_a_uniform_background": {"gap_change_eV": -0.113, "fermi_level_above_the_conduction_edge_eV": 1.356, "absorption_edge's_rise_eV": 1.434, "optical_mass_in_electron_masses": 0.377, "unscreened_plasma_energy_eV": 2.05}, "undoped_with_rigid_bands": {"fermi_level_above_the_conduction_edge_eV": 1.317, "absorption_edge's_rise_eV": 1.507, "optical_mass_in_electron_masses": 0.386, "optical_mass_by_axis": {"across c": 0.416, "along c": 0.338}, "unscreened_plasma_energy_eV": 2.03, "states_at_the_fermi_level_per_eV_cm3": 1.7e+21}}, "band_at_the_fermi_surface": {"slope_over_the_undoped_band's": 1.02, "with_only_the_seven_nearest_put_down_to_the_array": 1.02, "with_the_array's_own_slowing": 1.01, "weight_kept_percent": 95, "on_the_dopant_percent": 1.7, "mostly_in_its_shell": "p", "on_the_replaced_atom_when_undoped_percent": 0.9}, "scattering_potential_for_electrons_eV_ang3": 70.0}, "r²SCAN, a meta-GGA": {"k_mesh": "4×4×4, shifted off Γ", "spin": "It was run without spin.", "outcome": "Each dopant gives 1 free electron to the host's conduction band, or 1.1×10²¹ cm⁻³.", "undoped_gap_eV": 1.787, "gap_change_eV": 0.019, "conduction_edge": {"shift_eV": -0.009, "weight_kept_percent": 98, "on_the_dopant_percent": 1.3}, "valence_edge": {"shift_eV": -0.029, "weight_kept_percent": 89, "on_the_dopant_percent": 2.2}, "free_electrons": {"with_the_dopant": {"fermi_level_above_the_conduction_edge_eV": 1.291, "fermi_level_above_the_valence_edge_eV": 3.097, "absorption_edge's_rise_eV": 1.501, "optical_mass_in_electron_masses": 0.406, "unscreened_plasma_energy_eV": 1.97}, "undoped_in_a_uniform_background": {"gap_change_eV": -0.007, "fermi_level_above_the_conduction_edge_eV": 1.297, "absorption_edge's_rise_eV": 1.481, "optical_mass_in_electron_masses": 0.404, "unscreened_plasma_energy_eV": 1.98}, "undoped_with_rigid_bands": {"fermi_level_above_the_conduction_edge_eV": 1.293, "absorption_edge's_rise_eV": 1.484, "optical_mass_in_electron_masses": 0.405, "optical_mass_by_axis": {"across c": 0.435, "along c": 0.356}, "unscreened_plasma_energy_eV": 1.98, "states_at_the_fermi_level_per_eV_cm3": 1.8e+21}, "rigid_bands'_change_with_spin_orbit_coupling": {"fermi_level's_depth_eV": -0.001, "optical_mass_percent": 0}}, "band_at_the_fermi_surface": {"slope_over_the_undoped_band's": 1.0, "with_only_the_seven_nearest_put_down_to_the_array": 1.0, "with_the_array's_own_slowing": 0.99, "weight_kept_percent": 95, "on_the_dopant_percent": 1.7, "mostly_in_its_shell": "p", "on_the_replaced_atom_when_undoped_percent": 1.0}, "scattering_potential_for_electrons_eV_ang3": 62.0}, "TASK, a meta-GGA made for band gaps": {"k_mesh": "4×4×4, shifted off Γ", "spin": "It was run without spin.", "outcome": "Each dopant gives 1 free electron to the host's conduction band, or 1.1×10²¹ cm⁻³.", "undoped_gap_eV": 2.653, "gap_change_eV": -0.018, "conduction_edge": {"shift_eV": -0.039, "weight_kept_percent": 98, "on_the_dopant_percent": 1.3}, "valence_edge": {"shift_eV": -0.021, "weight_kept_percent": 88, "on_the_dopant_percent": 2.3}, "free_electrons": {"with_the_dopant": {"fermi_level_above_the_conduction_edge_eV": 1.21, "fermi_level_above_the_valence_edge_eV": 3.844, "absorption_edge's_rise_eV": 1.385, "optical_mass_in_electron_masses": 0.414, "unscreened_plasma_energy_eV": 1.96}, "undoped_in_a_uniform_background": {"gap_change_eV": -0.021, "fermi_level_above_the_conduction_edge_eV": 1.215, "absorption_edge's_rise_eV": 1.388, "optical_mass_in_electron_masses": 0.412, "unscreened_plasma_energy_eV": 1.96}, "undoped_with_rigid_bands": {"fermi_level_above_the_conduction_edge_eV": 1.21, "absorption_edge's_rise_eV": 1.403, "optical_mass_in_electron_masses": 0.413, "optical_mass_by_axis": {"across c": 0.442, "along c": 0.366}, "unscreened_plasma_energy_eV": 1.96, "states_at_the_fermi_level_per_eV_cm3": 1.8e+21}}, "band_at_the_fermi_surface": {"slope_over_the_undoped_band's": 1.0, "with_only_the_seven_nearest_put_down_to_the_array": 1.0, "with_the_array's_own_slowing": 0.99, "weight_kept_percent": 95, "on_the_dopant_percent": 1.8, "mostly_in_its_shell": "p", "on_the_replaced_atom_when_undoped_percent": 0.9}, "scattering_potential_for_electrons_eV_ang3": 74.0}, "LAK, a meta-GGA made for gaps and bonding": {"k_mesh": "4×4×4, shifted off Γ", "spin": "It was run without spin.", "outcome": "Each dopant gives 1 free electron to the host's conduction band, or 1.1×10²¹ cm⁻³.", "undoped_gap_eV": 2.197, "gap_change_eV": 0.025, "conduction_edge": {"shift_eV": -0.005, "weight_kept_percent": 98, "on_the_dopant_percent": 1.2}, "valence_edge": {"shift_eV": -0.03, "weight_kept_percent": 89, "on_the_dopant_percent": 1.9}, "free_electrons": {"with_the_dopant": {"fermi_level_above_the_conduction_edge_eV": 1.247, "fermi_level_above_the_valence_edge_eV": 3.469, "absorption_edge's_rise_eV": 1.464, "optical_mass_in_electron_masses": 0.409, "unscreened_plasma_energy_eV": 1.97}, "undoped_in_a_uniform_background": {"gap_change_eV": -0.002, "fermi_level_above_the_conduction_edge_eV": 1.253, "absorption_edge's_rise_eV": 1.443, "optical_mass_in_electron_masses": 0.407, "unscreened_plasma_energy_eV": 1.97}, "undoped_with_rigid_bands": {"fermi_level_above_the_conduction_edge_eV": 1.25, "absorption_edge's_rise_eV": 1.442, "optical_mass_in_electron_masses": 0.408, "optical_mass_by_axis": {"across c": 0.438, "along c": 0.358}, "unscreened_plasma_energy_eV": 1.97, "states_at_the_fermi_level_per_eV_cm3": 1.8e+21}}, "band_at_the_fermi_surface": {"slope_over_the_undoped_band's": 1.0, "with_only_the_seven_nearest_put_down_to_the_array": 1.0, "with_the_array's_own_slowing": 0.99, "weight_kept_percent": 95, "on_the_dopant_percent": 1.6, "mostly_in_its_shell": "p", "on_the_replaced_atom_when_undoped_percent": 0.9}, "scattering_potential_for_electrons_eV_ang3": 62.0}, "agreement": "The methods agree on the number of free carriers. At the undoped lattice the gap narrows in HSE06 and TASK, and widens in r²SCAN and LAK. Against the rigid bands', the optical mass changes by no more than 8% in HSE06, r²SCAN, TASK and LAK."}, "run_times": ["PBEsol relaxation of a doped cell in VASP, 6 runs (72 atoms): 184 to 622 s each on 8 vCPUs (AMD EPYC, Intel Xeon).", "r²SCAN relaxation of a doped cell in VASP, 3 runs (72 atoms): 1,048 to 3,757 s each on 32 vCPUs (AMD EPYC, Intel Xeon).", "r²SCAN bands of the doped cell in VASP (72 atoms): 1,062 s on 32 vCPUs (AMD EPYC).", "r²SCAN stress of the doped cell in VASP (72 atoms): 2,253 s on 32 vCPUs (AMD EPYC).", "r²SCAN stress of the undoped cell in VASP (72 atoms): 1,057 s on 32 vCPUs (AMD EPYC).", "r²SCAN bands of the undoped cell in VASP (72 atoms): 1,164 s on 32 vCPUs (AMD EPYC).", "r²SCAN bands of the undoped cell with carriers in a uniform background in VASP (72 atoms): 781 s on 32 vCPUs (AMD EPYC).", "TASK bands of the doped cell in VASP (72 atoms): 1,335 s on 32 vCPUs (AMD EPYC).", "TASK bands of the undoped cell in VASP (72 atoms): 666 s on 32 vCPUs (AMD EPYC).", "TASK bands of the undoped cell with carriers in a uniform background in VASP (72 atoms): 576 s on 32 vCPUs (AMD EPYC).", "LAK bands of the doped cell in VASP (72 atoms): 971 s on 32 vCPUs (Intel Xeon).", "LAK bands of the undoped cell in VASP (72 atoms): 1,071 s on 32 vCPUs (Intel Xeon).", "LAK bands of the undoped cell with carriers in a uniform background in VASP (72 atoms): 673 s on 32 vCPUs (AMD EPYC).", "HSE06 bands of the doped cell in VASP (72 atoms): 6,448 s on 32 vCPUs (Intel Xeon).", "HSE06 bands of the undoped cell in VASP (72 atoms): 6,934 s on 32 vCPUs (AMD EPYC).", "HSE06 bands of the undoped cell with carriers in a uniform background in VASP (72 atoms): 5,970 s on 32 vCPUs (AMD EPYC)."]}